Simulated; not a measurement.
{"formula": "LaPdGa3Ge", "space_group": "I4mm", "property": "Bader charges", "method": {"name": "r²SCAN, with Bader's analysis of the density", "program": "our DFT code", "known_error": "In our tests on over 100 crystals, our DFT code's and VASP's mean charges of an element differed by 0.01 e in the median, and by about 0.3 e at most, in perchlorates, where our DFT code's match a calculation with all the electrons."}, "notes": ["Sites are numbered by element in the order of the structure's list, and are given only where an element's atoms differ by 0.05 e or more.", "A Bader charge is not an oxidation state: in a salt it's usually smaller, and in an alloy it also counts how the atoms share the space.", "Our own script averages the atoms' charges, and gives any maximum of the density on a bond between two like atoms of a non-metal or metalloid to those atoms.", "Electrons between the atoms, as in an electride, count as an atom's unless the density has a maximum there."], "values": {"mean_charges_e": {"La": 1.47, "Pd": -1.0, "Ga": 0.1, "Ge": -0.77}, "charges_of_unlike_sites_e": {"La1": 1.4, "La2": 1.54, "Pd1": -0.96, "Pd2": -1.04, "Ga1": -0.03, "Ga2": 0.2, "Ga3": 0.13, "Ge1": -0.81, "Ge2": -0.74}, "mean_basin_volumes_Å3": {"La": 22.2, "Pd": 20.9, "Ga": 18.2, "Ge": 23.4}}, "structure": {"cell": {"a": 4.355, "c": 25.547}, "sites": [["La", "2a", 0, 0, 0], ["La", "2a", 0, 0, 0.2919], ["Pd", "2a", 0, 0, 0.145], ["Pd", "2a", 0, 0, 0.8544], ["Ga", "4b", 0, 0.5, 0.0893], ["Ga", "4b", 0, 0.5, 0.1954], ["Ga", "4b", 0, 0.5, 0.401], ["Ge", "2a", 0, 0, 0.4702], ["Ge", "2a", 0, 0, 0.7591]], "relaxed_in": "r²SCAN", "starting_structure": "a calculated one, made by putting other elements into a structure from the Materials Project or the Crystallography Open Database and relaxing it with the learned potential PET-OMat"}, "ground_state": {"method": "r²SCAN", "program": "our DFT code", "energy_above_hull_meV_per_atom": 51, "magnetic_order": "none"}, "run_times": {"this_property": ["Our DFT code, r²SCAN single point with Bader charges (12 atoms, 400 k-points): 57 s on 4 vCPUs (AMD EPYC)."]}}